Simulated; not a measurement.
{"formula": "Sr3Ga2O6", "space_group": "I4/mmm", "property": "phonon spectrum", "method": {"name": "harmonic phonons by finite displacements in r²SCAN", "program": "The DFT code for the forces and phonopy 4.13 for the interpolation, with our own scripts for the force constants and sums", "known_error": "In our tests of r²SCAN on insulators without moments, the highest optical frequency at Γ, without any longitudinal shift, was typically 1.3% from the measured one (91 crystals) and the entropy at 298 K 1.2% (62), with nine in ten within about 6 and 4%, but one soft polar mode was 30% too low."}, "notes": ["The force constants are from frozen waves at 10 distinct wavevectors, on a superlattice that is at least 10 Å across.", "The LO–TO splitting is from Born charges and ε∞ found by perturbation theory with r²SCAN.", "The optical frequencies at Γ are without the shift of the longitudinal modes.", "The sums over the modes are given whether or not the crystal survives to each temperature, and leave out anharmonicity and thermal expansion.", "An instability between the calculated wavevectors could be missed, as could a weak one to a uniform strain.", "The Debye temperature is that of a Debye spectrum with the same mean frequency, and can lie far from the usual one, which rests on the sound waves.", "The dispersion's lines are in the reciprocal axes of the conventional cell, and run from Γ up to the wave that doubles the primitive cell. At ζ = 0 the longitudinal modes have their shift for that direction.", "Wavevectors q are in the reciprocal axes of the conventional cell.", "The remaining notes are on the crystal's structure and ground state.", "The gap in r²SCAN is typically 20 to 30% too narrow, by our tests."], "structure": {"cell": {"a": 3.851, "c": 20.169}, "sites": [["Sr", "2a", 0, 0, 0], ["Sr", "4e", 0, 0, 0.1816], ["Ga", "4e", 0, 0, 0.3962], ["O", "4e", 0, 0, 0.3037], ["O", "8g", 0, 0.5, 0.0845]], "relaxed_in": "r²SCAN", "starting_structure": "a calculated one from the Open Quantum Materials Database"}, "values": {"has_imaginary_modes": false, "highest_frequency_cm-1": 695, "optical_frequencies_at_gamma_cm-1": [86, 86, 116, 116, 157, 157, 170, 173, 173, 176, 191, 212, 213, 229, 229, 250, 250, 268, 302, 302, 309, 309, 370, 460, 549, 549, 551, 551, 637, 651], "highest_longitudinal_frequency_at_gamma_cm-1": 695, "frequencies_at_zone_boundary_cm-1": {"q = (0, 0, 1)": [52, 52, 55, 55, 97, 106, 122, 122, 155, 155, 176, 176, 190, 212, 224, 228, 228, 235, 250, 250, 269, 302, 302, 308, 308, 460, 472, 549, 549, 551, 551, 651, 695], "q = (1/2, 0, 1/2)": [110, 111, 111, 122, 125, 127, 129, 140, 170, 172, 174, 183, 206, 211, 219, 255, 255, 278, 294, 328, 340, 353, 354, 364, 389, 418, 454, 536, 541, 555, 559, 647, 654], "q = (1/2, 1/2, 0)": [116, 120, 129, 133, 135, 142, 145, 149, 155, 156, 164, 165, 169, 180, 188, 194, 213, 236, 241, 302, 302, 321, 321, 331, 336, 351, 354, 463, 494, 580, 581, 690, 694]}, "dispersion_cm-1": {"(ζ, 0, 0)": {"ζ = 0": [0, 0, 0, 86, 86, 116, 121, 157, 157, 170, 173, 176, 186, 191, 212, 213, 229, 250, 250, 253, 268, 302, 309, 309, 370, 446, 460, 549, 549, 551, 634, 637, 651], "ζ = 1/2": [111, 111, 114, 117, 125, 125, 127, 143, 170, 172, 174, 183, 208, 209, 220, 255, 255, 277, 294, 327, 342, 352, 354, 364, 389, 418, 454, 536, 541, 555, 559, 647, 654], "ζ = 1": [52, 52, 55, 55, 97, 106, 122, 122, 155, 155, 176, 176, 190, 212, 224, 228, 228, 235, 250, 250, 269, 302, 302, 308, 308, 460, 472, 549, 549, 551, 551, 651, 695]}, "(ζ, ζ, 0)": {"ζ = 0": [0, 0, 0, 86, 86, 116, 121, 157, 157, 170, 173, 176, 186, 191, 212, 213, 229, 250, 250, 253, 268, 302, 309, 309, 370, 446, 460, 549, 549, 551, 634, 637, 651], "ζ = 1/4": [64, 96, 113, 119, 125, 129, 137, 138, 160, 163, 173, 187, 205, 215, 223, 225, 248, 278, 280, 286, 307, 309, 310, 356, 409, 425, 444, 448, 475, 573, 600, 672, 679], "ζ = 1/2": [116, 120, 129, 133, 135, 142, 145, 149, 155, 156, 164, 165, 169, 180, 188, 194, 213, 236, 241, 302, 302, 321, 321, 331, 336, 351, 354, 463, 494, 580, 581, 690, 694]}, "(0, 0, ζ)": {"ζ = 0": [0, 0, 0, 86, 86, 116, 116, 157, 157, 170, 173, 173, 191, 199, 213, 229, 229, 238, 250, 250, 268, 302, 302, 309, 309, 460, 471, 549, 549, 551, 551, 651, 695], "ζ = 1/2": [28, 28, 52, 75, 75, 120, 120, 145, 156, 156, 174, 174, 190, 213, 214, 228, 228, 237, 250, 250, 269, 302, 302, 309, 309, 460, 471, 549, 549, 551, 551, 651, 695], "ζ = 1": [52, 52, 55, 55, 97, 106, 122, 122, 155, 155, 176, 176, 190, 212, 224, 228, 228, 235, 250, 250, 269, 302, 302, 308, 308, 460, 472, 549, 549, 551, 551, 651, 695]}}, "density_of_states": {"bin_width_cm-1": 40, "percent_of_modes": [0, 2, 9, 17, 10, 10, 8, 9, 8, 4, 2, 5, 2, 2, 5, 0, 4, 2]}, "mean_frequency_cm-1": 290, "mean_frequency_by_element_cm-1": {"Sr": 147, "Ga": 243, "O": 378}, "debye_temperature_of_the_mean_frequency_K": 557, "widest_gap_cm-1": 0, "zero_point_energy_meV_per_atom": 54.0, "vibrational_free_energy_meV_per_atom": {"50 K": 54, "100 K": 52, "200 K": 41, "298 K": 21, "600 K": -78, "1000 K": -267}, "vibrational_entropy_J_per_K_mol_atoms": {"50 K": 1.3, "100 K": 5.9, "200 K": 15.4, "298 K": 23.1, "600 K": 38.8, "1000 K": 51.1}, "isochoric_heat_capacity_J_per_K_mol_atoms": {"50 K": 3.5, "100 K": 10.0, "200 K": 17.5, "298 K": 20.7, "600 K": 23.7, "1000 K": 24.5}, "isochoric_specific_heat_at_298_K_J_per_g_K": 0.457, "mean_on_site_force_constant_N_per_m": {"Sr": 128, "Ga": 297, "O": 159}, "rms_displacement_along_one_axis_at_298_K_Å": {"Sr": 0.076, "Ga": 0.063, "O": 0.089}, "rms_displacement_along_one_axis_at_0_K_Å": {"Sr": 0.038, "Ga": 0.035, "O": 0.059}, "rms_displacement_by_axis_at_298_K_Å": {"Sr": {"c": 0.071, "perpendicular to c": 0.078}, "Ga": {"c": 0.063, "perpendicular to c": 0.063}, "O": {"c": 0.09, "perpendicular to c": 0.088}}}, "ground_state": {"method": "r²SCAN", "program": "dft", "energy_above_hull_meV_per_atom": 16, "magnetic_order": "none"}, "notes_on_the_results": {"notes": ["The zone's boundary is listed only where a wave doubles the cell. The softest mode there has 52% of its kinetic energy on Sr, 30% on Ga and 18% on O, and moves the atoms mostly perpendicular to c. Sr moves furthest.", "The spectrum has no gap wider than 6 cm⁻¹."]}, "run_times": {"this_property": ["r²SCAN single point (11 atoms, 256 k-points): 12 s on 4 vCPUs (AMD EPYC).", "r²SCAN single point, 68 runs: from 9 s (11 atoms, 256 k-points) to 55 s (44 atoms, 64 k-points) on 16 vCPUs (AMD EPYC), summing to 36 min.", "r²SCAN DFPT permittivity and Born charges with their ground state (11 atoms, 100 k-points, further k-points of its own for the field's response): 11 s on 16 vCPUs (AMD EPYC).", "phonopy, phonon spectrum and thermal properties from given force constants (11 atoms): 4 s on 4 vCPUs (AMD EPYC).", "phonopy, phonon density of states from given force constants (11 atoms): 3 s on 4 vCPUs (AMD EPYC).", "phonopy, phonon dispersion from given force constants (11 atoms): 2 s on 4 vCPUs (AMD EPYC).", "Together these used 9.7 vCPU-hours."]}}